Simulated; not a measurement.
{"formula": "CrSi2", "space_group": "Fddd", "property": "relaxed structure and formation energy", "method": {"name": "r²SCAN", "program": "dft", "known_error": "On alloys and other crystals with few anions or none in our tests, it missed measured formation enthalpies by 0.05 eV per atom and volumes by 1.5% on average. Its competing phases and elements may have used one too. Put on one zero, their energies agreed within 0.13 meV per atom in nine of ten, but about one magnetic run in fifty ended in another state."}, "notes": ["A learned potential took the relaxation's first steps, and DFT finished it. No distortion of lower symmetry was looked for, except any that an order of spins or orbitals brings, so the crystal may be unstable against one.", "The hull is built from a list of measured and predicted phases of these elements, in the same method. Most of those were relaxed by a learned potential and then loosely by DFT, which in a few left the potential's cell as it was.", "In our tests the cohesive energies of 22 transition metals missed by 0.4 eV per atom on average, and a compound carries its elements' errors in proportion.", "r²SCAN puts the magnetic metals Cr, Fe and Co too low in energy beside many of their compounds, so one that has been made can seem unstable, most of all where that element is among its competing phases. In our tests, the formation energies of CoSb, Co₂P, Zr₂Co, HfCo₂, FeGe, FeSi and Cr₃Si lay about 0.1 to 0.2 eV per atom above measured ones, but those of Pt's alloys with Cr or Fe (CrPt₃, FePt, FePt₃ and Fe₃Pt) lay about as far below.", "In an intermetallic compound, boride, carbide or silicide of a transition metal, the gap in r²SCAN can be too wide as well as too narrow."], "caution": "Some of these results are doubtful; see the notes after them.", "values": {"formation_energy_eV_per_atom": -0.204, "energy_above_hull_meV_per_atom": 63, "cohesive_energy_eV_per_atom": 4.48, "band_gap_eV": 0.12, "gap_is_direct": false, "least_direct_gap_eV": 0.58, "density_g_per_cm3": 5.18, "volume_Å3_per_atom": 11.56, "magnetic_order": "none", "dimensions_of_bonding": 3, "is_polar": false, "nearest_neighbours_Å": {"Cr–Si": 2.45}, "neighbours": {"Cr": "10 Si (4 at 2.45 and 6 at 2.52 Å) and 4 Cr at 3.03 Å", "Si": "5 Cr (2 at 2.45 and 3 at 2.52 Å) and 5 Si (2 at 2.45, 2 at 2.51 and 1 at 2.54 Å)"}, "lowest_mixture_of_other_formulas": [{"formula": "Cr3Si4", "space_group": "I4/mmm", "share_of_atoms": 0.778, "formation_energy_eV_per_atom": -0.186, "structure_is_from": "Alexandria"}, {"formula": "Si", "share_of_atoms": 0.222}], "energy_above_that_mixture_meV_per_atom": -60}, "measured": ["Measured on CrSi2 (C40 hexagonal, P6222): band gap 0.35 eV (indirect).", "Measured on CrSi2 (P6222): band gap 0.3 eV (300 K).", "Measured on CrSi2 (P6222): density 5 g/cm³ (300 K).", "Measured on CrSi2 (C40, P6222): density 4910 kg/m³, or 4.91 g/cm³.", "Measured on CrSi2 (P6222): density 4.978 g/cm³ (X-ray).", "Measured on CrSi2 (P6222): formation enthalpy -80 kJ/mol, or -0.276 eV/atom (298 K).", "Measured on CrSi2 (P6222): formation enthalpy -0.334 eV/atom (298 K).", "Measured on CrSi2 (P6222): formation enthalpy -23.1 kcal/mol, or -0.334 eV/atom (298 K).", "Measured on CrSi2 (P6222): smallest direct gap 0.67 eV (optical absorption).", "Measured on CrSi2 (P6422): volume 12.02 Å³/atom (diffraction)."], "structure": {"origin_choice": 2, "cell": {"a": 4.349, "b": 7.585, "c": 8.412}, "sites": [["Cr", "8a", 0.125, 0.125, 0.125], ["Si", "16f", 0.125, 0.4575, 0.125]], "relaxed_in": "r²SCAN", "before_relaxation": {"source": "a calculated one from the Alexandria database", "space_group": "Fddd", "origin_choice": 2, "cell": {"a": 4.392, "b": 7.682, "c": 8.448}, "sites": [["Cr", "8a", 0.125, 0.125, 0.125], ["Si", "16f", 0.125, 0.4578, 0.125]]}}, "notes_on_the_results": {"notes": ["With a gap as narrow as this crystal's, r²SCAN can put the wrong valley lowest, as it does in Ge.", "The formation energy is relative to antiferromagnetic bcc Cr and diamond Si.", "The crystal lies 63 meV per atom above another structure of this formula, one from the Materials Project in space group I4/mmm. That structure has a formation energy of −0.267 eV per atom and 11.6 Å³ per atom, and is listed with 3 atoms in its primitive cell. On its own mesh of k-points, that structure's gap is zero in r²SCAN.", "Another structure of this formula, a measured one (COD 1532201) in space group P6_422, lies 42 meV per atom below the crystal.", "No lower state came from starting with parallel or opposed spins.", "The band gap is indirect, from Γ to a point near k = (0.56, 0.01, 0). The least direct gap lies at a point near k = (0.54, 0.39, 0). Here k is in the reciprocal axes of the conventional cell."]}, "run_times": {"relaxation_and_ground_state": ["The learned potential PET-OMat, first guess at the structure, which DFT may not use (6 atoms): 9 s on 4 vCPUs (AMD EPYC).", "r²SCAN single point, 13 runs: from 5 s (6 atoms, 6×6×6 k-mesh, light settings) to 13 s (6 atoms, 8×8×8 k-mesh, spin-polarised, light settings) on 4 vCPUs (AMD EPYC), summing to 1.8 min.", "r²SCAN single point, 6 runs (spin-polarised, light settings): from 6 s (12 atoms, 108 k-points) to 14 s (12 atoms, 256 k-points) on 16 vCPUs (AMD EPYC), summing to 55 s.", "r²SCAN relaxation, 3 runs (6 atoms): from 8 s (256 k-points, 6 steps) to 24 s (240 k-points, spin-polarised, 8 steps) on 4 vCPUs (AMD EPYC), summing to 56 s.", "r²SCAN relaxation, 2 runs (12 atoms, 250 k-points, spin-polarised, 8 steps): 14 to 20 s each on 16 vCPUs (AMD EPYC).", "r²SCAN single point with band energies, 3 runs (6 atoms, 7×7×7 k-mesh): from 5 s (bands at 30 k-points) to 10 s (bands at 265 k-points) on 4 vCPUs (AMD EPYC), summing to 21 s.", "Together these used 37 vCPU-minutes."]}}